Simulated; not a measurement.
{"material": "amorphous Al₀.₈Ca₀.₂O₁.₄ on 4H-SiC", "family": "amorphous insulators on GaN and silicon carbide", "design": {"channel": "4H-SiC", "host": "Al", "guest": "Ca", "share": 0.2, "nitrogen": 0}, "what": "one periodic stack of amorphous Al₀.₈Ca₀.₂O₁.₄ and 4H-SiC(0001), with two interfaces", "formula": "Al36Ca9C120H24O75Si120", "method": "Quenched from the melt with the learned potential PET-MAD, and partly relaxed in r²SCAN with the channel's inner planes held. The barriers use this stack's line-up, HSE06 edges for the channel, and dielectric-dependent PBE0 edges for the vibrating glass. The channel is two mirrored halves, whose backs are capped with hydrogen and face each other across a gap.", "check_against_measurements": {"summary": "Barriers for holes were compared with 18 photoemission values from three groups, mostly of simple oxides on GaN. A change of insulator within one group's values was 0.63 eV off, against 1.03 eV for predicting no change, but among the metal oxides alone it was hardly better than predicting no change. Barriers for electrons failed the same check (1.6 eV off, no better than no change), and oxynitrides, the interface's own dipole and the other properties are unchecked.", "properties": {"barrier for holes": {"bar": "missed, with an error in a change of 0.63 eV, where 0.5 was allowed and predicting no change gives 1.03", "least_change_taken_as_resolved": "0.65 eV"}}, "failed": {"barrier for electrons": "an error in a change of 1.63 eV, against a bar of 0.50 and 1.60 for predicting no change"}}, "known_limit": "Against 12 measured cases on GaN and SiC, ten of this method's conduction edges were within about 0.8 eV, as often high as low. MgO's was about 3 eV too low, and that of an oxide of Al and Ti 1.5 eV too high. So a change in the barrier for electrons between insulators was no better than predicting none.", "caveats": ["By our own rule, a cell is partly crystallised if its cations' strongest Bragg peak is over half a perfect crystal's. Glassy ones have 0.15 to 0.4 of it, and some lie between.", "The hybrid's gaps of these glasses can miss those of real films by about 2 eV either way. Silica's is 9.9 eV against a measured 8.9 (Afanas'ev and Stesmans, 2000), and MgO's barriers on GaN are 2.3 eV for holes and 0.1 for electrons, against a measured 1.2 and 2.8 (Supardan and colleagues, 2019)."], "against_photoemission": "This very pair wasn't compared. In the check's Al₂O₃ on 4H-SiC, the insulator's conduction edge over the channel's valence edge is 0.82 eV below one group's measured value, and the barrier for holes is 0.71 eV above one group's measured value. This design may miss by another amount.", "quench_ps": 13.8, "partly_crystallised": false, "strongest_bragg_peak_of_the_cations": 0.354, "barriers_ev": {"electrons": 1.738, "holes": 2.113}, "r2scan_gap_at_one_k_point_ev": 3.071, "largest_force_left_ev_angstrom": 0.082, "structure_from_learned_potential": {"lattice_angstrom": [[9.228, 5.328, 0.0], [-9.228, 5.328, 0.0], [0.0, 0.0, 44.741]], "sites_fractional": [["Si", 0.9967, 0.4952, 0.6126], ["Si", 0.1619, 0.8287, 0.614], ["Si", 0.0017, 0.9975, 0.6123], ["Si", 0.1663, 0.3279, 0.6141], ["Si", 0.3314, 0.6644, 0.6134], ["Si", 0.3445, 0.1671, 0.6151], ["Si", 0.5076, 0.5038, 0.6132], ["Si", 0.6661, 0.8337, 0.6122], ["Si", 0.4972, 0.9953, 0.6119], ["Si", 0.6734, 0.343, 0.6128], ["Si", 0.8332, 0.6722, 0.6089], ["Si", 0.8366, 0.167, 0.6121], ["C", 0.165, 0.6639, 0.5996], ["C", 0.3316, 0.9968, 0.5995], ["C", 0.1722, 0.1647, 0.6003], ["C", 0.3338, 0.4974, 0.6007], ["C", 0.4982, 0.8311, 0.598], ["C", 0.5038, 0.3349, 0.599], ["C", 0.6658, 0.6692, 0.5968], ["C", 0.8356, 0.0004, 0.5988], ["C", 0.6675, 0.1686, 0.6005], ["C", 0.8361, 0.5039, 0.5974], ["C", 0.0027, 0.8355, 0.5975], ["C", 0.0025, 0.3318, 0.5982], ["Si", 0.1664, 0.6664, 0.5567], ["Si", 0.3324, 0.9993, 0.5567], ["Si", 0.1681, 0.1664, 0.557], ["Si", 0.3332, 0.4993, 0.5571], ["Si", 0.4992, 0.8326, 0.5561], ["Si", 0.5005, 0.3334, 0.5566], ["Si", 0.6658, 0.6669, 0.5555], ["Si", 0.8339, 0.0001, 0.5562], ["Si", 0.6667, 0.1673, 0.5567], ["Si", 0.8336, 0.5004, 0.5557], ["Si", 0.001, 0.8343, 0.5556], ["Si", 0.0009, 0.3331, 0.5562], ["C", 0.1667, 0.5, 0.5423], ["C", 0.3333, 0.8333, 0.5423], ["C", 0.1667, 1.0, 0.5423], ["C", 0.3333, 0.3333, 0.5423], ["C", 0.5, 0.6667, 0.5423], ["C", 0.5, 0.1667, 0.5423], ["C", 0.6667, 0.5, 0.5423], ["C", 0.8333, 0.8333, 0.5423], ["C", 0.6667, 1.0, 0.5423], ["C", 0.8333, 0.3333, 0.5423], ["C", 0.0, 0.6667, 0.5423], ["C", 0.0, 0.1667, 0.5423], ["Si", 0.1667, 0.5, 0.5], ["Si", 0.3333, 0.8333, 0.5], ["Si", 0.1667, 1.0, 0.5], ["Si", 0.3333, 0.3333, 0.5], ["Si", 0.5, 0.6667, 0.5], ["Si", 0.5, 0.1667, 0.5], ["Si", 0.6667, 0.5, 0.5], ["Si", 0.8333, 0.8333, 0.5], ["Si", 0.6667, 1.0, 0.5], ["Si", 0.8333, 0.3333, 0.5], ["Si", 0.0, 0.6667, 0.5], ["Si", 0.0, 0.1667, 0.5], ["C", 0.1667, 0.6667, 0.4859], ["C", 0.3333, 0.0, 0.4859], ["C", 0.1667, 0.1667, 0.4859], ["C", 0.3333, 0.5, 0.4859], ["C", 0.5, 0.8333, 0.4859], ["C", 0.5, 0.3333, 0.4859], ["C", 0.6667, 0.6667, 0.4859], ["C", 0.8333, 0.0, 0.4859], ["C", 0.6667, 0.1667, 0.4859], ["C", 0.8333, 0.5, 0.4859], ["C", 0.0, 0.8333, 0.4859], ["C", 0.0, 0.3333, 0.4859], ["Si", 0.1667, 0.6667, 0.4437], ["Si", 0.3333, 0.0, 0.4437], ["Si", 0.1667, 0.1667, 0.4437], ["Si", 0.3333, 0.5, 0.4437], ["Si", 0.5, 0.8333, 0.4437], ["Si", 0.5, 0.3333, 0.4437], ["Si", 0.6667, 0.6667, 0.4437], ["Si", 0.8333, 0.0, 0.4437], ["Si", 0.6667, 0.1667, 0.4437], ["Si", 0.8333, 0.5, 0.4437], ["Si", 0.0, 0.8333, 0.4437], ["Si", 0.0, 0.3333, 0.4437], ["C", 1.0, 0.5, 0.4297], ["C", 0.1667, 0.8333, 0.4297], ["C", 0.0, 0.0, 0.4297], ["C", 0.1667, 0.3333, 0.4297], ["C", 0.3333, 0.6667, 0.4297], ["C", 0.3333, 0.1667, 0.4297], ["C", 0.5, 0.5, 0.4297], ["C", 0.6667, 0.8333, 0.4297], ["C", 0.5, 1.0, 0.4297], ["C", 0.6667, 0.3333, 0.4297], ["C", 0.8333, 0.6667, 0.4297], ["C", 0.8333, 0.1667, 0.4297], ["Si", 1.0, 0.5, 0.3874], ["Si", 0.1667, 0.8333, 0.3874], ["Si", 0.0, 0.0, 0.3874], ["Si", 0.1667, 0.3333, 0.3874], ["Si", 0.3333, 0.6667, 0.3874], ["Si", 0.3333, 0.1667, 0.3874], ["Si", 0.5, 0.5, 0.3874], ["Si", 0.6667, 0.8333, 0.3874], ["Si", 0.5, 1.0, 0.3874], ["Si", 0.6667, 0.3333, 0.3874], ["Si", 0.8333, 0.6667, 0.3874], ["Si", 0.8333, 0.1667, 0.3874], ["C", 0.1667, 0.6667, 0.3733], ["C", 0.3333, 0.0, 0.3733], ["C", 0.1667, 0.1667, 0.3733], ["C", 0.3333, 0.5, 0.3733], ["C", 0.5, 0.8333, 0.3733], ["C", 0.5, 0.3333, 0.3733], ["C", 0.6667, 0.6667, 0.3733], ["C", 0.8333, 0.0, 0.3733], ["C", 0.6667, 0.1667, 0.3733], ["C", 0.8333, 0.5, 0.3733], ["C", 0.0, 0.8333, 0.3733], ["C", 0.0, 0.3333, 0.3733], ["H", 0.1667, 0.6667, 0.3494], ["H", 0.3333, 0.0, 0.3494], ["H", 0.1667, 0.1667, 0.3494], ["H", 0.3333, 0.5, 0.3494], ["H", 0.5, 0.8333, 0.3494], ["H", 0.5, 0.3333, 0.3494], ["H", 0.6667, 0.6667, 0.3494], ["H", 0.8333, 0.0, 0.3494], ["H", 0.6667, 0.1667, 0.3494], ["H", 0.8333, 0.5, 0.3494], ["H", 0.0, 0.8333, 0.3494], ["H", 0.0, 0.3333, 0.3494], ["Si", 0.9996, 0.5064, 0.0017], ["Si", 0.1698, 0.8436, 0.9986], ["Si", 0.9991, 0.0035, 0.0009], ["Si", 0.1623, 0.3358, 0.9992], ["Si", 0.3353, 0.6737, 0.9983], ["Si", 0.3309, 0.1723, 0.9983], ["Si", 0.5007, 0.5087, 0.9985], ["Si", 0.6682, 0.8401, 0.0002], ["Si", 0.5005, 0.0093, 0.0], ["Si", 0.6696, 0.3433, 0.0028], ["Si", 0.8388, 0.6759, 0.0018], ["Si", 0.8326, 0.1739, 0.9999], ["C", 0.1684, 0.6747, 0.0126], ["C", 0.3338, 0.0074, 0.0134], ["C", 0.1666, 0.1721, 0.0135], ["C", 0.3305, 0.5033, 0.0129], ["C", 0.5001, 0.8406, 0.0137], ["C", 0.4977, 0.3384, 0.0127], ["C", 0.6687, 0.6721, 0.0141], ["C", 0.8344, 0.0076, 0.0136], ["C", 0.6674, 0.1725, 0.0146], ["C", 0.8356, 0.5081, 0.0159], ["C", 0.0043, 0.841, 0.0148], ["C", 0.9996, 0.3383, 0.0141], ["Si", 0.1676, 0.6686, 0.0558], ["Si", 0.3332, 0.0011, 0.056], ["Si", 0.1672, 0.1679, 0.0561], ["Si", 0.3327, 0.5005, 0.0556], ["Si", 0.4997, 0.8344, 0.0559], ["Si", 0.4988, 0.3341, 0.0559], ["Si", 0.6666, 0.6673, 0.0562], ["Si", 0.8333, 0.0013, 0.0562], ["Si", 0.6667, 0.1669, 0.0567], ["Si", 0.8338, 0.5015, 0.0573], ["Si", 0.0011, 0.8347, 0.0567], ["Si", 0.0002, 0.3339, 0.0565], ["C", 0.1667, 0.5, 0.0702], ["C", 0.3333, 0.8333, 0.0702], ["C", 0.1667, 1.0, 0.0702], ["C", 0.3333, 0.3333, 0.0702], ["C", 0.5, 0.6667, 0.0702], ["C", 0.5, 0.1667, 0.0702], ["C", 0.6667, 0.5, 0.0702], ["C", 0.8333, 0.8333, 0.0702], ["C", 0.6667, 1.0, 0.0702], ["C", 0.8333, 0.3333, 0.0702], ["C", 0.0, 0.6667, 0.0702], ["C", 0.0, 0.1667, 0.0702], ["Si", 0.1667, 0.5, 0.1126], ["Si", 0.3333, 0.8333, 0.1126], ["Si", 0.1667, 1.0, 0.1126], ["Si", 0.3333, 0.3333, 0.1126], ["Si", 0.5, 0.6667, 0.1126], ["Si", 0.5, 0.1667, 0.1126], ["Si", 0.6667, 0.5, 0.1126], ["Si", 0.8333, 0.8333, 0.1126], ["Si", 0.6667, 1.0, 0.1126], ["Si", 0.8333, 0.3333, 0.1126], ["Si", 0.0, 0.6667, 0.1126], ["Si", 0.0, 0.1667, 0.1126], ["C", 0.1667, 0.6667, 0.1266], ["C", 0.3333, 0.0, 0.1266], ["C", 0.1667, 0.1667, 0.1266], ["C", 0.3333, 0.5, 0.1266], ["C", 0.5, 0.8333, 0.1266], ["C", 0.5, 0.3333, 0.1266], ["C", 0.6667, 0.6667, 0.1266], ["C", 0.8333, 0.0, 0.1266], ["C", 0.6667, 0.1667, 0.1266], ["C", 0.8333, 0.5, 0.1266], ["C", 0.0, 0.8333, 0.1266], ["C", 0.0, 0.3333, 0.1266], ["Si", 0.1667, 0.6667, 0.1688], ["Si", 0.3333, 0.0, 0.1688], ["Si", 0.1667, 0.1667, 0.1688], ["Si", 0.3333, 0.5, 0.1688], ["Si", 0.5, 0.8333, 0.1688], ["Si", 0.5, 0.3333, 0.1688], ["Si", 0.6667, 0.6667, 0.1688], ["Si", 0.8333, 0.0, 0.1688], ["Si", 0.6667, 0.1667, 0.1688], ["Si", 0.8333, 0.5, 0.1688], ["Si", 0.0, 0.8333, 0.1688], ["Si", 0.0, 0.3333, 0.1688], ["C", 1.0, 0.5, 0.1828], ["C", 0.1667, 0.8333, 0.1828], ["C", 0.0, 0.0, 0.1828], ["C", 0.1667, 0.3333, 0.1828], ["C", 0.3333, 0.6667, 0.1828], ["C", 0.3333, 0.1667, 0.1828], ["C", 0.5, 0.5, 0.1828], ["C", 0.6667, 0.8333, 0.1828], ["C", 0.5, 1.0, 0.1828], ["C", 0.6667, 0.3333, 0.1828], ["C", 0.8333, 0.6667, 0.1828], ["C", 0.8333, 0.1667, 0.1828], ["Si", 1.0, 0.5, 0.2251], ["Si", 0.1667, 0.8333, 0.2251], ["Si", 0.0, 0.0, 0.2251], ["Si", 0.1667, 0.3333, 0.2251], ["Si", 0.3333, 0.6667, 0.2251], ["Si", 0.3333, 0.1667, 0.2251], ["Si", 0.5, 0.5, 0.2251], ["Si", 0.6667, 0.8333, 0.2251], ["Si", 0.5, 1.0, 0.2251], ["Si", 0.6667, 0.3333, 0.2251], ["Si", 0.8333, 0.6667, 0.2251], ["Si", 0.8333, 0.1667, 0.2251], ["C", 0.1667, 0.6667, 0.2392], ["C", 0.3333, 0.0, 0.2392], ["C", 0.1667, 0.1667, 0.2392], ["C", 0.3333, 0.5, 0.2392], ["C", 0.5, 0.8333, 0.2392], ["C", 0.5, 0.3333, 0.2392], ["C", 0.6667, 0.6667, 0.2392], ["C", 0.8333, 0.0, 0.2392], ["C", 0.6667, 0.1667, 0.2392], ["C", 0.8333, 0.5, 0.2392], ["C", 0.0, 0.8333, 0.2392], ["C", 0.0, 0.3333, 0.2392], ["H", 0.1667, 0.6667, 0.2631], ["H", 0.3333, 0.0, 0.2631], ["H", 0.1667, 0.1667, 0.2631], ["H", 0.3333, 0.5, 0.2631], ["H", 0.5, 0.8333, 0.2631], ["H", 0.5, 0.3333, 0.2631], ["H", 0.6667, 0.6667, 0.2631], ["H", 0.8333, 0.0, 0.2631], ["H", 0.6667, 0.1667, 0.2631], ["H", 0.8333, 0.5, 0.2631], ["H", 0.0, 0.8333, 0.2631], ["H", 0.0, 0.3333, 0.2631], ["O", 0.8283, 0.6913, 0.6452], ["Ca", 0.3395, 0.6933, 0.7372], ["O", 0.7009, 0.5136, 0.92], ["O", 0.3042, 0.7769, 0.7912], ["O", 0.8276, 0.1933, 0.9624], ["O", 0.0501, 0.1868, 0.9077], ["Al", 0.0396, 0.3182, 0.7238], ["O", 0.1547, 0.9156, 0.8124], ["O", 0.8022, 0.9771, 0.8746], ["O", 0.004, 0.9966, 0.9642], ["Al", 0.0054, 0.5462, 0.8844], ["O", 0.5466, 0.1937, 0.9172], ["Al", 0.4501, 0.067, 0.7446], ["O", 0.8692, 0.1611, 0.8219], ["O", 0.6122, 0.0777, 0.8596], ["Al", 0.2155, 0.0336, 0.7207], ["Al", 0.4988, 0.8233, 0.6651], ["O", 0.6543, 0.8397, 0.6482], ["Al", 0.9919, 0.3601, 0.9415], ["Al", 0.1804, 0.6357, 0.8189], ["Al", 0.1569, 0.8175, 0.7766], ["O", 0.5071, 0.8321, 0.7027], ["O", 0.533, 0.74, 0.9104], ["O", 0.3369, 0.6746, 0.6503], ["O", 0.1536, 0.4485, 0.8106], ["O", 0.7002, 0.3731, 0.6499], ["O", 0.1514, 0.2999, 0.651], ["O", 0.381, 0.0433, 0.7067], ["O", 0.5432, 0.4622, 0.7626], ["Al", 0.7226, 0.0204, 0.8431], ["O", 0.3235, 0.6604, 0.8442], ["O", 0.9851, 0.4961, 0.9648], ["O", 0.3796, 0.1708, 0.6514], ["O", 0.5707, 0.2934, 0.8661], ["Ca", 0.1163, 0.5994, 0.6865], ["O", 0.4473, 0.5075, 0.8134], ["Al", 0.6746, 0.3641, 0.8984], ["Al", 0.5734, 0.6147, 0.786], ["Al", 0.9682, 0.7151, 0.7291], ["O", 0.9359, 0.3812, 0.704], ["O", 0.1784, 0.8674, 0.9613], ["O", 0.9934, 0.9894, 0.6505], ["Al", 0.5019, 0.8535, 0.7888], ["O", 0.5039, 0.0432, 0.9632], ["Al", 0.6971, 0.8079, 0.8924], ["O", 0.3524, 0.6811, 0.9622], ["O", 0.1133, 0.4808, 0.9124], ["O", 0.9786, 0.7963, 0.7663], ["Al", 0.6688, 0.2018, 0.9454], ["Al", 0.9821, 0.0005, 0.8906], ["O", 0.2201, 0.4648, 0.7167], ["Al", 0.3067, 0.4937, 0.8351], ["Ca", 0.7868, 0.315, 0.8394], ["Al", 0.484, 0.1142, 0.6741], ["O", 0.1322, 0.1658, 0.8077], ["O", 0.3104, 0.0563, 0.8547], ["Al", 0.4726, 0.1003, 0.8768], ["Al", 0.1511, 0.8803, 0.8525], ["O", 0.8202, 0.5482, 0.7472], ["O", 0.6308, 0.8904, 0.8162], ["Al", 0.9853, 0.8147, 0.6699], ["Al", 0.9924, 0.1468, 0.6669], ["O", 0.3581, 0.9469, 0.9034], ["Al", 0.3406, 0.0229, 0.9372], ["Al", 0.1093, 0.3513, 0.8846], ["Al", 0.031, 0.2605, 0.8015], ["Ca", 0.7047, 0.0305, 0.7196], ["Al", 0.5689, 0.3278, 0.7839], ["O", 0.5915, 0.4527, 0.6995], ["O", 0.1347, 0.0074, 0.9179], ["O", 0.8722, 0.6827, 0.9654], ["Ca", 0.3514, 0.3852, 0.6864], ["O", 0.127, 0.3061, 0.9616], ["O", 0.6626, 0.8349, 0.9645], ["O", 0.5367, 0.513, 0.649], ["O", 0.3085, 0.1615, 0.9606], ["Ca", 0.6117, 0.4917, 0.8417], ["O", 0.6588, 0.18, 0.689], ["Al", 0.2579, 0.1087, 0.8198], ["O", 0.8873, 0.6427, 0.6919], ["O", 0.9754, 0.4696, 0.6484], ["Ca", 0.3302, 0.7297, 0.8924], ["O", 0.4862, 0.9781, 0.6492], ["O", 0.7015, 0.677, 0.8707], ["O", 0.5381, 0.9819, 0.7594], ["O", 0.979, 0.6668, 0.916], ["O", 0.2687, 0.9968, 0.7572], ["O", 0.2545, 0.2107, 0.7212], ["O", 0.8621, 0.8322, 0.9132], ["O", 0.1333, 0.8152, 0.6504], ["Ca", 0.9244, 0.9108, 0.8087], ["O", 0.0525, 0.8952, 0.706], ["Al", 0.5117, 0.6875, 0.9477], ["Al", 0.8604, 0.6057, 0.7858], ["O", 0.6912, 0.3571, 0.9666], ["O", 0.7291, 0.4231, 0.8032], ["O", 0.0134, 0.9197, 0.8597], ["O", 0.5789, 0.2541, 0.7492], ["O", 0.8527, 0.1755, 0.6494], ["Al", 0.7052, 0.5362, 0.6689], ["Al", 0.8204, 0.6527, 0.8942], ["Al", 0.6475, 0.4342, 0.7336], ["O", 0.4125, 0.2265, 0.8017], ["O", 0.2636, 0.3836, 0.8662], ["O", 0.747, 0.6749, 0.801], ["O", 0.8234, 0.3495, 0.9212], ["O", 0.9949, 0.3951, 0.8641], ["O", 0.8278, 0.5098, 0.8724], ["Al", 0.8247, 0.3157, 0.672], ["O", 0.5007, 0.5288, 0.9628], ["O", 0.1347, 0.7143, 0.7353], ["Ca", 0.2779, 0.3124, 0.7652], ["O", 0.0301, 0.6339, 0.8003], ["Al", 0.0084, 0.8386, 0.9397], ["Al", 0.136, 0.1499, 0.9416], ["Al", 0.8397, 0.5197, 0.9445], ["O", 0.5149, 0.7177, 0.768], ["O", 0.9556, 0.1446, 0.7041], ["O", 0.1233, 0.7066, 0.8614], ["O", 0.0283, 0.2685, 0.7621]]}, "structure_after_r2scan": {"lattice_angstrom": [[9.228, 5.328, 0.0], [-9.228, 5.328, 0.0], [0.0, 0.0, 44.741]], "sites_fractional": [["Si", 0.9957, 0.4922, 0.6124], ["Si", 0.1603, 0.825, 0.6138], ["Si", 0.0004, 0.9936, 0.6122], ["Si", 0.1648, 0.3246, 0.6139], ["Si", 0.3308, 0.6619, 0.6133], ["Si", 0.3432, 0.1638, 0.6151], ["Si", 0.5061, 0.5003, 0.6133], ["Si", 0.6655, 0.8307, 0.612], ["Si", 0.4964, 0.9925, 0.6118], ["Si", 0.672, 0.3388, 0.6123], ["Si", 0.8315, 0.6683, 0.6091], ["Si", 0.8354, 0.1639, 0.6117], ["C", 0.1643, 0.6612, 0.5995], ["C", 0.3305, 0.9939, 0.5995], ["C", 0.1712, 0.1617, 0.6002], ["C", 0.3329, 0.4948, 0.6008], ["C", 0.4977, 0.8288, 0.5979], ["C", 0.5024, 0.3318, 0.5989], ["C", 0.6647, 0.666, 0.5969], ["C", 0.8348, 0.9976, 0.5986], ["C", 0.6664, 0.1652, 0.6001], ["C", 0.835, 0.5011, 0.5973], ["C", 0.0009, 0.8317, 0.5974], ["C", 0.0015, 0.3292, 0.598], ["Si", 0.1662, 0.6658, 0.5568], ["Si", 0.3321, 0.9987, 0.5568], ["Si", 0.1681, 0.1658, 0.5571], ["Si", 0.333, 0.4988, 0.5572], ["Si", 0.4991, 0.8322, 0.5561], ["Si", 0.5002, 0.333, 0.5567], ["Si", 0.6656, 0.6664, 0.5556], ["Si", 0.8338, 0.9996, 0.5563], ["Si", 0.6665, 0.1666, 0.5566], ["Si", 0.8336, 0.5001, 0.5557], ["Si", 0.0006, 0.8336, 0.5557], ["Si", 0.0008, 0.3328, 0.5562], ["C", 0.1667, 0.5, 0.5423], ["C", 0.3333, 0.8333, 0.5423], ["C", 0.1667, 1.0, 0.5423], ["C", 0.3333, 0.3333, 0.5423], ["C", 0.5, 0.6667, 0.5423], ["C", 0.5, 0.1667, 0.5423], ["C", 0.6667, 0.5, 0.5423], ["C", 0.8333, 0.8333, 0.5423], ["C", 0.6667, 1.0, 0.5423], ["C", 0.8333, 0.3333, 0.5423], ["C", 0.0, 0.6667, 0.5423], ["C", 0.0, 0.1667, 0.5423], ["Si", 0.1667, 0.5, 0.5], ["Si", 0.3333, 0.8333, 0.5], ["Si", 0.1667, 1.0, 0.5], ["Si", 0.3333, 0.3333, 0.5], ["Si", 0.5, 0.6667, 0.5], ["Si", 0.5, 0.1667, 0.5], ["Si", 0.6667, 0.5, 0.5], ["Si", 0.8333, 0.8333, 0.5], ["Si", 0.6667, 1.0, 0.5], ["Si", 0.8333, 0.3333, 0.5], ["Si", 0.0, 0.6667, 0.5], ["Si", 0.0, 0.1667, 0.5], ["C", 0.1667, 0.6667, 0.4859], ["C", 0.3333, 0.0, 0.4859], ["C", 0.1667, 0.1667, 0.4859], ["C", 0.3333, 0.5, 0.4859], ["C", 0.5, 0.8333, 0.4859], ["C", 0.5, 0.3333, 0.4859], ["C", 0.6667, 0.6667, 0.4859], ["C", 0.8333, 0.0, 0.4859], ["C", 0.6667, 0.1667, 0.4859], ["C", 0.8333, 0.5, 0.4859], ["C", 0.0, 0.8333, 0.4859], ["C", 0.0, 0.3333, 0.4859], ["Si", 0.1667, 0.6667, 0.4437], ["Si", 0.3333, 0.0, 0.4437], ["Si", 0.1667, 0.1667, 0.4437], ["Si", 0.3333, 0.5, 0.4437], ["Si", 0.5, 0.8333, 0.4437], ["Si", 0.5, 0.3333, 0.4437], ["Si", 0.6667, 0.6667, 0.4437], ["Si", 0.8333, 0.0, 0.4437], ["Si", 0.6667, 0.1667, 0.4437], ["Si", 0.8333, 0.5, 0.4437], ["Si", 0.0, 0.8333, 0.4437], ["Si", 0.0, 0.3333, 0.4437], ["C", 1.0, 0.5, 0.4297], ["C", 0.1667, 0.8333, 0.4297], ["C", 0.0, 0.0, 0.4297], ["C", 0.1667, 0.3333, 0.4297], ["C", 0.3333, 0.6667, 0.4297], ["C", 0.3333, 0.1667, 0.4297], ["C", 0.5, 0.5, 0.4297], ["C", 0.6667, 0.8333, 0.4297], ["C", 0.5, 1.0, 0.4297], ["C", 0.6667, 0.3333, 0.4297], ["C", 0.8333, 0.6667, 0.4297], ["C", 0.8333, 0.1667, 0.4297], ["Si", 1.0, 0.5, 0.3874], ["Si", 0.1667, 0.8333, 0.3874], ["Si", 0.0, 0.0, 0.3874], ["Si", 0.1667, 0.3333, 0.3874], ["Si", 0.3333, 0.6667, 0.3874], ["Si", 0.3333, 0.1667, 0.3874], ["Si", 0.5, 0.5, 0.3874], ["Si", 0.6667, 0.8333, 0.3874], ["Si", 0.5, 1.0, 0.3874], ["Si", 0.6667, 0.3333, 0.3874], ["Si", 0.8333, 0.6667, 0.3874], ["Si", 0.8333, 0.1667, 0.3874], ["C", 0.1667, 0.6667, 0.3733], ["C", 0.3333, 0.0, 0.3733], ["C", 0.1667, 0.1667, 0.3733], ["C", 0.3333, 0.5, 0.3733], ["C", 0.5, 0.8333, 0.3733], ["C", 0.5, 0.3333, 0.3733], ["C", 0.6667, 0.6667, 0.3733], ["C", 0.8333, 0.0, 0.3733], ["C", 0.6667, 0.1667, 0.3733], ["C", 0.8333, 0.5, 0.3733], ["C", 0.0, 0.8333, 0.3733], ["C", 0.0, 0.3333, 0.3733], ["H", 0.1667, 0.6667, 0.3494], ["H", 0.3333, 0.0, 0.3494], ["H", 0.1667, 0.1667, 0.3494], ["H", 0.3333, 0.5, 0.3494], ["H", 0.5, 0.8333, 0.3494], ["H", 0.5, 0.3333, 0.3494], ["H", 0.6667, 0.6667, 0.3494], ["H", 0.8333, 0.0, 0.3494], ["H", 0.6667, 0.1667, 0.3494], ["H", 0.8333, 0.5, 0.3494], ["H", 0.0, 0.8333, 0.3494], ["H", 0.0, 0.3333, 0.3494], ["Si", 0.9984, 0.5019, 0.0015], ["Si", 0.1687, 0.8388, 0.9989], ["Si", 0.9977, 0.9987, 0.0007], ["Si", 0.161, 0.3309, 0.9991], ["Si", 0.3341, 0.6695, 0.9983], ["Si", 0.33, 0.1681, 0.9983], ["Si", 0.4995, 0.505, 0.9984], ["Si", 0.6666, 0.836, 0.9998], ["Si", 0.499, 0.0046, 0.0002], ["Si", 0.668, 0.339, 0.0026], ["Si", 0.837, 0.6714, 0.0019], ["Si", 0.8312, 0.1692, 0.0001], ["C", 0.1671, 0.6703, 0.0126], ["C", 0.3327, 0.0037, 0.0135], ["C", 0.1654, 0.1679, 0.0134], ["C", 0.3292, 0.4993, 0.0128], ["C", 0.4991, 0.8371, 0.0137], ["C", 0.497, 0.3352, 0.0126], ["C", 0.6677, 0.6689, 0.0141], ["C", 0.8332, 0.0034, 0.0134], ["C", 0.666, 0.1688, 0.0146], ["C", 0.8343, 0.504, 0.0158], ["C", 0.0028, 0.8369, 0.0148], ["C", 0.9987, 0.3346, 0.0141], ["Si", 0.1672, 0.6677, 0.0557], ["Si", 0.3329, 0.0005, 0.056], ["Si", 0.167, 0.1672, 0.056], ["Si", 0.3322, 0.4996, 0.0555], ["Si", 0.4996, 0.8339, 0.0559], ["Si", 0.4986, 0.3335, 0.0557], ["Si", 0.6666, 0.6667, 0.0561], ["Si", 0.8331, 0.0005, 0.056], ["Si", 0.6665, 0.1663, 0.0566], ["Si", 0.8336, 0.5009, 0.0571], ["Si", 0.0008, 0.834, 0.0566], ["Si", 0.0, 0.3333, 0.0563], ["C", 0.1667, 0.5, 0.0702], ["C", 0.3333, 0.8333, 0.0702], ["C", 0.1667, 1.0, 0.0702], ["C", 0.3333, 0.3333, 0.0702], ["C", 0.5, 0.6667, 0.0702], ["C", 0.5, 0.1667, 0.0702], ["C", 0.6667, 0.5, 0.0702], ["C", 0.8333, 0.8333, 0.0702], ["C", 0.6667, 1.0, 0.0702], ["C", 0.8333, 0.3333, 0.0702], ["C", 0.0, 0.6667, 0.0702], ["C", 0.0, 0.1667, 0.0702], ["Si", 0.1667, 0.5, 0.1126], ["Si", 0.3333, 0.8333, 0.1126], ["Si", 0.1667, 1.0, 0.1126], ["Si", 0.3333, 0.3333, 0.1126], ["Si", 0.5, 0.6667, 0.1126], ["Si", 0.5, 0.1667, 0.1126], ["Si", 0.6667, 0.5, 0.1126], ["Si", 0.8333, 0.8333, 0.1126], ["Si", 0.6667, 1.0, 0.1126], ["Si", 0.8333, 0.3333, 0.1126], ["Si", 0.0, 0.6667, 0.1126], ["Si", 0.0, 0.1667, 0.1126], ["C", 0.1667, 0.6667, 0.1266], ["C", 0.3333, 0.0, 0.1266], ["C", 0.1667, 0.1667, 0.1266], ["C", 0.3333, 0.5, 0.1266], ["C", 0.5, 0.8333, 0.1266], ["C", 0.5, 0.3333, 0.1266], ["C", 0.6667, 0.6667, 0.1266], ["C", 0.8333, 0.0, 0.1266], ["C", 0.6667, 0.1667, 0.1266], ["C", 0.8333, 0.5, 0.1266], ["C", 0.0, 0.8333, 0.1266], ["C", 0.0, 0.3333, 0.1266], ["Si", 0.1667, 0.6667, 0.1688], ["Si", 0.3333, 0.0, 0.1688], ["Si", 0.1667, 0.1667, 0.1688], ["Si", 0.3333, 0.5, 0.1688], ["Si", 0.5, 0.8333, 0.1688], ["Si", 0.5, 0.3333, 0.1688], ["Si", 0.6667, 0.6667, 0.1688], ["Si", 0.8333, 0.0, 0.1688], ["Si", 0.6667, 0.1667, 0.1688], ["Si", 0.8333, 0.5, 0.1688], ["Si", 0.0, 0.8333, 0.1688], ["Si", 0.0, 0.3333, 0.1688], ["C", 1.0, 0.5, 0.1828], ["C", 0.1667, 0.8333, 0.1828], ["C", 0.0, 0.0, 0.1828], ["C", 0.1667, 0.3333, 0.1828], ["C", 0.3333, 0.6667, 0.1828], ["C", 0.3333, 0.1667, 0.1828], ["C", 0.5, 0.5, 0.1828], ["C", 0.6667, 0.8333, 0.1828], ["C", 0.5, 1.0, 0.1828], ["C", 0.6667, 0.3333, 0.1828], ["C", 0.8333, 0.6667, 0.1828], ["C", 0.8333, 0.1667, 0.1828], ["Si", 1.0, 0.5, 0.2251], ["Si", 0.1667, 0.8333, 0.2251], ["Si", 0.0, 0.0, 0.2251], ["Si", 0.1667, 0.3333, 0.2251], ["Si", 0.3333, 0.6667, 0.2251], ["Si", 0.3333, 0.1667, 0.2251], ["Si", 0.5, 0.5, 0.2251], ["Si", 0.6667, 0.8333, 0.2251], ["Si", 0.5, 1.0, 0.2251], ["Si", 0.6667, 0.3333, 0.2251], ["Si", 0.8333, 0.6667, 0.2251], ["Si", 0.8333, 0.1667, 0.2251], ["C", 0.1667, 0.6667, 0.2392], ["C", 0.3333, 0.0, 0.2392], ["C", 0.1667, 0.1667, 0.2392], ["C", 0.3333, 0.5, 0.2392], ["C", 0.5, 0.8333, 0.2392], ["C", 0.5, 0.3333, 0.2392], ["C", 0.6667, 0.6667, 0.2392], ["C", 0.8333, 0.0, 0.2392], ["C", 0.6667, 0.1667, 0.2392], ["C", 0.8333, 0.5, 0.2392], ["C", 0.0, 0.8333, 0.2392], ["C", 0.0, 0.3333, 0.2392], ["H", 0.1667, 0.6667, 0.2631], ["H", 0.3333, 0.0, 0.2631], ["H", 0.1667, 0.1667, 0.2631], ["H", 0.3333, 0.5, 0.2631], ["H", 0.5, 0.8333, 0.2631], ["H", 0.5, 0.3333, 0.2631], ["H", 0.6667, 0.6667, 0.2631], ["H", 0.8333, 0.0, 0.2631], ["H", 0.6667, 0.1667, 0.2631], ["H", 0.8333, 0.5, 0.2631], ["H", 0.0, 0.8333, 0.2631], ["H", 0.0, 0.3333, 0.2631], ["O", 0.8248, 0.6831, 0.6454], ["Ca", 0.3428, 0.6767, 0.7361], ["O", 0.6985, 0.5021, 0.9195], ["O", 0.3015, 0.7476, 0.7877], ["O", 0.825, 0.1851, 0.9626], ["O", 0.0478, 0.1718, 0.9075], ["Al", 0.0375, 0.3018, 0.7233], ["O", 0.1527, 0.8873, 0.8125], ["O", 0.8029, 0.9632, 0.8743], ["O", 0.0025, 0.9885, 0.964], ["Al", 0.0072, 0.5326, 0.8848], ["O", 0.5426, 0.1837, 0.9175], ["Al", 0.447, 0.044, 0.7442], ["O", 0.8645, 0.1408, 0.8215], ["O", 0.6057, 0.0546, 0.8594], ["Al", 0.2122, 0.0127, 0.7206], ["Al", 0.4994, 0.8198, 0.6651], ["O", 0.6536, 0.8352, 0.648], ["Al", 0.9879, 0.3493, 0.9419], ["Al", 0.1806, 0.599, 0.8127], ["Al", 0.1545, 0.7934, 0.776], ["O", 0.5097, 0.8268, 0.7027], ["O", 0.5323, 0.7287, 0.9098], ["O", 0.337, 0.6723, 0.6502], ["O", 0.1586, 0.417, 0.8074], ["O", 0.6977, 0.3651, 0.6494], ["O", 0.1477, 0.2945, 0.6508], ["O", 0.3792, 0.0265, 0.7062], ["O", 0.5419, 0.4392, 0.7622], ["Al", 0.7188, 0.0003, 0.8429], ["O", 0.3101, 0.6323, 0.8413], ["O", 0.982, 0.4874, 0.9647], ["O", 0.3785, 0.1666, 0.6515], ["O", 0.5742, 0.2781, 0.8658], ["Ca", 0.1212, 0.5846, 0.6858], ["O", 0.4499, 0.4858, 0.8139], ["Al", 0.6731, 0.3516, 0.8985], ["Al", 0.5725, 0.5906, 0.7856], ["Al", 0.9645, 0.6908, 0.7286], ["O", 0.9386, 0.3688, 0.7031], ["O", 0.1771, 0.8595, 0.9616], ["O", 0.9915, 0.9833, 0.6501], ["Al", 0.5024, 0.8306, 0.788], ["O", 0.5021, 0.0361, 0.9633], ["Al", 0.6988, 0.7957, 0.8928], ["O", 0.3506, 0.6754, 0.9622], ["O", 0.107, 0.4639, 0.9124], ["O", 0.9759, 0.7688, 0.766], ["Al", 0.6659, 0.1929, 0.9457], ["Al", 0.9843, 0.9879, 0.8905], ["O", 0.2201, 0.4451, 0.717], ["Al", 0.3046, 0.4677, 0.8347], ["Ca", 0.7866, 0.2965, 0.8399], ["Al", 0.4833, 0.1084, 0.6742], ["O", 0.1231, 0.1341, 0.8061], ["O", 0.3113, 0.0399, 0.8536], ["Al", 0.4713, 0.0863, 0.8765], ["Al", 0.1521, 0.8632, 0.8533], ["O", 0.8175, 0.5221, 0.7463], ["O", 0.6263, 0.8669, 0.8165], ["Al", 0.9806, 0.8002, 0.6701], ["Al", 0.9889, 0.1388, 0.6661], ["O", 0.3594, 0.9373, 0.9035], ["Al", 0.34, 0.0149, 0.937], ["Al", 0.1061, 0.3361, 0.8847], ["Al", 0.0235, 0.2298, 0.8001], ["Ca", 0.7086, 0.0261, 0.7195], ["Al", 0.565, 0.3036, 0.7835], ["O", 0.5864, 0.4316, 0.6991], ["O", 0.1358, 0.9965, 0.9181], ["O", 0.869, 0.6749, 0.9656], ["Ca", 0.3478, 0.3626, 0.6861], ["O", 0.1235, 0.297, 0.9616], ["O", 0.6595, 0.8296, 0.9641], ["O", 0.5334, 0.5058, 0.6492], ["O", 0.3072, 0.1549, 0.9605], ["Ca", 0.6217, 0.4808, 0.8417], ["O", 0.6587, 0.176, 0.6891], ["Al", 0.253, 0.0818, 0.8184], ["O", 0.8789, 0.6263, 0.6917], ["O", 0.9729, 0.4644, 0.6482], ["Ca", 0.3368, 0.7263, 0.8888], ["O", 0.4861, 0.9743, 0.649], ["O", 0.7042, 0.666, 0.8707], ["O", 0.5378, 0.9619, 0.7596], ["O", 0.9744, 0.6541, 0.9174], ["O", 0.2648, 0.9694, 0.7565], ["O", 0.2525, 0.1899, 0.7215], ["O", 0.8631, 0.8216, 0.9133], ["O", 0.1297, 0.8082, 0.65], ["Ca", 0.9217, 0.8823, 0.8095], ["O", 0.0478, 0.8759, 0.7063], ["Al", 0.5086, 0.6813, 0.9475], ["Al", 0.858, 0.5782, 0.7848], ["O", 0.6894, 0.3498, 0.9664], ["O", 0.7259, 0.398, 0.8028], ["O", 0.0154, 0.9058, 0.8597], ["O", 0.5774, 0.2306, 0.7487], ["O", 0.8506, 0.1703, 0.649], ["Al", 0.6998, 0.5244, 0.6688], ["Al", 0.8223, 0.6412, 0.8943], ["Al", 0.644, 0.4091, 0.7327], ["O", 0.4035, 0.1986, 0.7991], ["O", 0.2584, 0.3623, 0.8662], ["O", 0.7464, 0.6496, 0.8006], ["O", 0.8193, 0.3363, 0.9211], ["O", 0.9985, 0.3844, 0.863], ["O", 0.8297, 0.4979, 0.8726], ["Al", 0.8239, 0.3096, 0.6715], ["O", 0.4996, 0.524, 0.9627], ["O", 0.1316, 0.6903, 0.7335], ["Ca", 0.2744, 0.2939, 0.7646], ["O", 0.0281, 0.6043, 0.7993], ["Al", 0.0081, 0.8278, 0.9401], ["Al", 0.135, 0.1402, 0.9416], ["Al", 0.8368, 0.5117, 0.9447], ["O", 0.5159, 0.6949, 0.7675], ["O", 0.9533, 0.1303, 0.7034], ["O", 0.1266, 0.6996, 0.8665], ["O", 0.0161, 0.2415, 0.7609]]}, "definitions": "The barrier for holes is the channel's valence edge less the insulator's, and that for electrons is the insulator's conduction edge less the channel's. By our own rule, the glass's valence edge passes over one filled level for every 20 anions, which in oxides usually puts it 0.2 to 0.7 eV under the highest, and with nitrogen can put it further. Its conduction edge passes over up to as many empty levels that are spread over fewer than ten atoms.", "run_times": ["r²SCAN and HSE06 on the channel's crystal (8 atoms): 8 s on 16 vCPUs (Intel Xeon).", "melt, quench and vibrations of the glass with PET-MAD, 6 runs (120 atoms): 2,624 to 3,227 s each on 4 vCPUs (AMD EPYC).", "r²SCAN relaxation of the glass in the DFT code, 6 runs (120 atoms): 98 to 275 s each on 16 vCPUs (AMD EPYC).", "levels of the glass in the DFT code, once with HSE06 and twice with dielectric-dependent PBE0, 6 runs (120 atoms): 168 to 495 s each on 16 vCPUs (AMD EPYC, Intel Xeon).", "melt and quench of the insulator on the channel with PET-MAD, 10 runs (288 atoms): 1,172 to 2,865 s each on 16 vCPUs (AMD EPYC).", "r²SCAN relaxation of the stack in the DFT code, 10 runs (384 atoms): 182 to 597 s each on 16 vCPUs (Intel Xeon)."]}